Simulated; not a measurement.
{"material": "amorphous Zn₀.₉Hf₀.₁O₀.₆₇N₀.₂₉ on Si", "family": "amorphous insulators on silicon, germanium and other cubic channels", "design": {"channel": "Si", "host": "Zn", "guest": "Hf", "share": 0.1, "nitrogen": 0.3}, "what": "one periodic stack of amorphous Zn₀.₉Hf₀.₁O₀.₆₇N₀.₂₉ and Si(001), with two interfaces", "formula": "Hf8Zn73N28O63Si88", "method": "A stack is periodic, with two abrupt interfaces on Si(001), and has no native oxide, interlayer, hydrogen or fixed charge. The insulator has just enough extra anions to take the electrons of the faces' cut bonds. The insulator was melted and quenched between the faces by the learned potential PET-MAD, with every mass set to 25 u, under restraints that keep the channel whole, its back bonds free of anions, the anions apart and the film unpolarised. Then r²SCAN relaxed it for up to about eight steps at one k-point, with the channel's inner planes held, and lined up the two sides by the potentials at their atoms. The insulator's edges are medians over 6 cells of the glass alone, which PET-MAD quenched and r²SCAN relaxed. They are from PBE0 with 1/ε∞ of exact exchange, in one snapshot of PET-MAD's zero-point and 300 K vibrations. The channel's edges are HSE06's at r²SCAN's lattice, with the valence edge raised as spin–orbit coupling raises r²SCAN's. The code is our DFT code, but for the channel's lattice and spin–orbit shift and the glass's ε∞, which are VASP's.", "check_against_measurements": {"summary": "This method failed its check, against internal photoemission from one group on 12 channels and photoemission from seven groups on silicon. Between channels, a change in the insulator's conduction edge over the channel's valence edge was 0.68 eV off (root mean square), where 0.5 was allowed and predicting no change gives 0.70. A change of insulator was 0.69 eV off for electrons, against 0.64, and 0.87 for holes, against 0.92. Without silica, both were about twice as far off as predicting no change. Against internal photoemission, the conduction edges of insulators other than silica lay 0.5 eV too low on silicon, on average, and 0.5 eV too high on germanium. Barriers for holes were 0.7 eV too high on average, and Al₂O₃'s and HfO₂'s on silicon 0.9 to 2.3 eV too high. Nine of the alloy channels weren't compared, SiGe among them. The channel's gap, which the barrier for electrons subtracts, is unchecked, as are the density, the permittivity and the bonds.", "properties": {}}, "caveats": ["The potential feels no long-range field, and it sets where the ions near the interface end up, and so the interface's dipole. Melting eight pairs again in r²SCAN moved their mean barriers by up to 0.7 eV, and the standard errors leave that out.", "A stack has a gap if r²SCAN gives it over 0.3 eV at its one k-point. The others are averaged in, and the mean is unsound if they are the majority.", "By our own rule, a cell is partly crystallised if its cations' strongest Bragg peak is over half a perfect crystal's. Glassy ones have 0.15 to 0.4 of it, and some lie between.", "The hybrid's gaps of these glasses can miss those of real films by about 2 eV either way. Silica's is 9.9 eV against a measured 8.9 (Afanas'ev and Stesmans, 2000)."], "this_stack": {"electron_barrier_ev": null, "hole_barrier_ev": null, "r2scan_gap_at_one_k_point_ev": 0.081}, "mean_of_all_stacks": {"electron_barrier_ev": null, "hole_barrier_ev": null, "percent_with_a_gap": 0.0}, "partly_crystallised": false, "strongest_bragg_peak_of_the_cations": 0.172, "mean_atom_of_the_channel_faces": {"bonds_to_insulator_anions": 2.062, "bonds_to_insulator_cations": 0.125, "bonds_along_the_face": 0.0, "share_with_under_four_bonds": 0.0}, "largest_force_left_ev_angstrom": 0.206, "quench_ps": 15.0, "structure_from_learned_potential": {"lattice_angstrom": [[10.88, 0.0, 0.0], [0.0, 10.88, 0.0], [0.0, 0.0, 34.995]], "sites_fractional": [["Si", 0.9916, 0.9865, 0.3914], ["Si", 0.2706, 0.2768, 0.3853], ["Si", 0.0229, 0.5232, 0.3895], ["Si", 0.2308, 0.7316, 0.3865], ["Si", 0.5196, 0.0267, 0.3939], ["Si", 0.7247, 0.2416, 0.3957], ["Si", 0.4969, 0.4755, 0.3847], ["Si", 0.773, 0.7906, 0.3924], ["Si", 0.1207, 0.3793, 0.3487], ["Si", 0.3756, 0.121, 0.3516], ["Si", 0.1217, 0.8755, 0.3493], ["Si", 0.3851, 0.6305, 0.3503], ["Si", 0.6368, 0.3696, 0.3478], ["Si", 0.8751, 0.1318, 0.3553], ["Si", 0.6277, 0.888, 0.3521], ["Si", 0.8734, 0.633, 0.3538], ["Si", 0.9968, 0.2493, 0.3123], ["Si", 0.2503, 1.0, 0.3117], ["Si", 0.9974, 0.7497, 0.3111], ["Si", 0.2539, 0.504, 0.3111], ["Si", 0.5006, 0.2475, 0.3113], ["Si", 0.7543, 0.0079, 0.3125], ["Si", 0.5061, 0.7578, 0.3121], ["Si", 0.7552, 0.5052, 0.312], ["Si", 0.125, 0.125, 0.272], ["Si", 0.375, 0.375, 0.272], ["Si", 0.125, 0.625, 0.272], ["Si", 0.375, 0.875, 0.272], ["Si", 0.625, 0.125, 0.272], ["Si", 0.875, 0.375, 0.272], ["Si", 0.625, 0.625, 0.272], ["Si", 0.875, 0.875, 0.272], ["Si", 0.0, 0.0, 0.2332], ["Si", 0.25, 0.25, 0.2332], ["Si", 0.0, 0.5, 0.2332], ["Si", 0.25, 0.75, 0.2332], ["Si", 0.5, 0.0, 0.2332], ["Si", 0.75, 0.25, 0.2332], ["Si", 0.5, 0.5, 0.2332], ["Si", 0.75, 0.75, 0.2332], ["Si", 0.125, 0.375, 0.1943], ["Si", 0.375, 0.125, 0.1943], ["Si", 0.125, 0.875, 0.1943], ["Si", 0.375, 0.625, 0.1943], ["Si", 0.625, 0.375, 0.1943], ["Si", 0.875, 0.125, 0.1943], ["Si", 0.625, 0.875, 0.1943], ["Si", 0.875, 0.625, 0.1943], ["Si", 0.0, 0.25, 0.1554], ["Si", 0.25, 0.0, 0.1554], ["Si", 0.0, 0.75, 0.1554], ["Si", 0.25, 0.5, 0.1554], ["Si", 0.5, 0.25, 0.1554], ["Si", 0.75, 0.0, 0.1554], ["Si", 0.5, 0.75, 0.1554], ["Si", 0.75, 0.5, 0.1554], ["Si", 0.125, 0.125, 0.1166], ["Si", 0.375, 0.375, 0.1166], ["Si", 0.125, 0.625, 0.1166], ["Si", 0.375, 0.875, 0.1166], ["Si", 0.625, 0.125, 0.1166], ["Si", 0.875, 0.375, 0.1166], ["Si", 0.625, 0.625, 0.1166], ["Si", 0.875, 0.875, 0.1166], ["Si", 0.9958, 0.0002, 0.0764], ["Si", 0.2474, 0.252, 0.0785], ["Si", 0.9981, 0.5023, 0.078], ["Si", 0.2479, 0.7526, 0.0764], ["Si", 0.4996, 0.9988, 0.0776], ["Si", 0.7515, 0.2457, 0.0754], ["Si", 0.5012, 0.5007, 0.0775], ["Si", 0.7463, 0.7542, 0.0786], ["Si", 0.1285, 0.3848, 0.0396], ["Si", 0.364, 0.116, 0.0406], ["Si", 0.1137, 0.8697, 0.0369], ["Si", 0.381, 0.633, 0.0386], ["Si", 0.6253, 0.3729, 0.0378], ["Si", 0.8727, 0.119, 0.0335], ["Si", 0.6239, 0.8748, 0.0395], ["Si", 0.8672, 0.6254, 0.0411], ["Si", 0.025, 0.2441, 0.0008], ["Si", 0.2151, 0.0181, 0.9999], ["Si", 0.9727, 0.7522, 0.9986], ["Si", 0.2747, 0.4905, 0.0002], ["Si", 0.4697, 0.2628, 0.0056], ["Si", 0.8208, 0.9934, 0.9766], ["Si", 0.5258, 0.7372, 0.9981], ["Si", 0.7296, 0.5234, 0.0004], ["Zn", 0.121, 0.4563, 0.7999], ["Zn", 0.2326, 0.6463, 0.6044], ["O", 0.7559, 0.3445, 0.5228], ["O", 0.8757, 0.8013, 0.7168], ["Zn", 0.6139, 0.0997, 0.7808], ["Zn", 0.4406, 0.7688, 0.5735], ["Zn", 0.0416, 0.7763, 0.6372], ["N", 0.8573, 0.5215, 0.6898], ["N", 0.5975, 0.3133, 0.6771], ["O", 0.9928, 0.9677, 0.5202], ["O", 0.1805, 0.8552, 0.8323], ["Zn", 0.2551, 0.2558, 0.6614], ["Zn", 0.3188, 0.9725, 0.5309], ["Zn", 0.7425, 0.3917, 0.7003], ["Zn", 0.9235, 0.3359, 0.4548], ["O", 0.1298, 0.1389, 0.9902], ["O", 0.0729, 0.0408, 0.4257], ["N", 0.6642, 0.1291, 0.5901], ["Zn", 0.8315, 0.9163, 0.5177], ["O", 0.7972, 0.4868, 0.9606], ["Zn", 0.3928, 0.6418, 0.9331], ["O", 0.8725, 0.853, 0.9819], ["N", 0.5084, 0.0937, 0.7373], ["O", 0.273, 0.0874, 0.4928], ["Zn", 0.6075, 0.622, 0.4515], ["N", 0.8576, 0.5055, 0.5922], ["N", 0.6003, 0.5747, 0.5051], ["N", 0.9998, 0.3067, 0.9564], ["Zn", 0.1449, 0.1607, 0.4581], ["N", 0.2658, 0.4399, 0.8306], ["N", 0.9791, 0.2203, 0.575], ["Zn", 0.4032, 0.505, 0.8046], ["Zn", 0.7817, 0.1286, 0.7268], ["Zn", 0.868, 0.3373, 0.7845], ["O", 0.6211, 0.791, 0.5754], ["O", 0.2312, 0.111, 0.7238], ["Zn", 0.822, 0.7174, 0.8877], ["Zn", 0.3542, 0.2288, 0.5188], ["Zn", 0.9575, 0.9995, 0.7622], ["O", 0.7117, 0.0487, 0.6795], ["Zn", 0.3551, 0.0771, 0.7625], ["O", 0.4312, 0.4899, 0.9053], ["N", 0.6164, 0.14, 0.4097], ["Zn", 0.6858, 0.5289, 0.6007], ["Zn", 0.1875, 0.0364, 0.8396], ["O", 0.6392, 0.7418, 0.721], ["Zn", 0.5965, 0.37, 0.7855], ["O", 0.4217, 0.526, 0.7041], ["Zn", 0.3126, 0.821, 0.6962], ["Zn", 0.4309, 0.564, 0.5174], ["O", 0.6142, 0.2287, 0.8193], ["Hf", 0.7679, 0.6882, 0.6821], ["Zn", 0.6359, 0.3987, 0.48], ["O", 0.1692, 0.3551, 0.6975], ["N", 0.6212, 0.6153, 0.6466], ["N", 0.3294, 0.105, 0.8172], ["Zn", 0.306, 0.9376, 0.4553], ["Zn", 0.1159, 0.2135, 0.9227], ["O", 0.8839, 0.8862, 0.4055], ["N", 0.7611, 0.5599, 0.8749], ["Zn", 0.4966, 0.6485, 0.7437], ["Hf", 0.508, 0.4611, 0.6567], ["Zn", 0.8536, 0.2397, 0.9355], ["Zn", 0.4987, 0.7406, 0.6498], ["O", 0.7405, 0.3011, 0.7487], ["O", 0.0214, 0.6652, 0.9637], ["O", 0.703, 0.8474, 0.8812], ["Zn", 0.9235, 0.4914, 0.8602], ["O", 0.8298, 0.7878, 0.8106], ["Zn", 0.3732, 0.414, 0.5828], ["Hf", 0.2436, 0.4764, 0.889], ["O", 0.324, 0.68, 0.6535], ["Zn", 0.3914, 0.9356, 0.9381], ["O", 0.1306, 0.6107, 0.7224], ["N", 0.0231, 0.3773, 0.7629], ["Zn", 0.6103, 0.8616, 0.9248], ["O", 0.0248, 0.5911, 0.8222], ["O", 0.1391, 0.8556, 0.6787], ["Zn", 0.1018, 0.8447, 0.5374], ["Zn", 0.2307, 0.8338, 0.7767], ["Zn", 0.7785, 0.8023, 0.5976], ["O", 0.443, 0.9045, 0.6609], ["O", 0.4908, 0.2107, 0.9624], ["O", 0.7001, 0.7601, 0.4335], ["Zn", 0.7334, 0.2335, 0.8585], ["Hf", 0.2385, 0.5296, 0.6839], ["O", 0.6803, 0.9906, 0.9606], ["O", 0.3723, 0.3878, 0.3846], ["Zn", 0.9418, 0.5133, 0.6404], ["O", 0.2478, 0.5402, 0.9577], ["N", 0.4777, 0.7834, 0.9537], ["Zn", 0.6454, 0.1753, 0.6441], ["Zn", 0.4973, 0.2636, 0.723], ["N", 0.2864, 0.5216, 0.4885], ["O", 0.5236, 0.2521, 0.503], ["Zn", 0.9584, 0.9762, 0.897], ["Zn", 0.1266, 0.0368, 0.6775], ["N", 0.2176, 0.1122, 0.6337], ["O", 0.0965, 0.7464, 0.5826], ["O", 0.6681, 0.9537, 0.509], ["N", 0.9757, 0.8055, 0.8827], ["Zn", 0.0092, 0.1357, 0.5264], ["N", 0.9679, 0.0928, 0.7078], ["Zn", 0.9639, 0.6342, 0.5637], ["Zn", 0.6589, 0.5791, 0.8332], ["Hf", 0.7442, 0.9349, 0.8317], ["Zn", 0.6897, 0.685, 0.5332], ["Zn", 0.3485, 0.0043, 0.6203], ["Hf", 0.9072, 0.3836, 0.5507], ["N", 0.5287, 0.4794, 0.4321], ["O", 0.0577, 0.5077, 0.8986], ["O", 0.1082, 0.5732, 0.641], ["O", 0.0824, 0.1024, 0.8799], ["O", 0.0338, 0.2643, 0.4899], ["N", 0.4727, 0.9767, 0.4394], ["Zn", 0.7056, 0.4431, 0.9117], ["Zn", 0.3577, 0.4295, 0.4482], ["O", 0.8867, 0.3257, 0.8388], ["O", 0.4961, 0.0165, 0.9022], ["O", 0.8469, 0.7573, 0.5447], ["N", 0.7035, 0.2674, 0.9112], ["Zn", 0.0485, 0.7679, 0.7205], ["O", 0.0213, 0.5037, 0.5285], ["Zn", 0.9891, 0.4957, 0.7253], ["N", 0.7776, 0.0093, 0.7728], ["O", 0.2571, 0.3051, 0.909], ["Zn", 0.6106, 0.1299, 0.9295], ["O", 0.057, 0.1287, 0.7894], ["O", 0.3713, 0.6083, 0.571], ["O", 0.2395, 0.8324, 0.5032], ["O", 0.422, 0.3405, 0.7679], ["Zn", 0.5916, 0.9833, 0.5634], ["Zn", 0.7435, 0.8463, 0.7528], ["O", 0.2563, 0.2714, 0.4321], ["Zn", 0.459, 0.8188, 0.8], ["Hf", 0.0098, 0.7673, 0.825], ["Zn", 0.417, 0.3382, 0.9325], ["N", 0.2575, 0.3112, 0.5559], ["N", 0.4146, 0.9426, 0.5731], ["Zn", 0.3319, 0.7594, 0.8519], ["N", 0.3737, 0.7954, 0.7493], ["O", 0.3345, 0.4126, 0.6403], ["Zn", 0.8715, 0.9564, 0.6776], ["N", 0.8651, 0.8078, 0.6426], ["O", 0.5666, 0.9516, 0.8173], ["O", 0.2413, 0.9666, 0.9577], ["Zn", 0.5476, 0.1389, 0.4617], ["O", 0.9044, 0.0588, 0.9436], ["N", 0.5631, 0.5541, 0.7904], ["Zn", 0.2454, 0.6809, 0.4733], ["O", 0.374, 0.376, 0.9932], ["O", 0.5527, 0.4064, 0.5937], ["O", 0.8401, 0.0682, 0.8562], ["Zn", 0.8321, 0.1464, 0.5876], ["O", 0.0551, 0.8483, 0.7707], ["Zn", 0.3275, 0.2777, 0.8141], ["Zn", 0.6201, 0.2736, 0.5562], ["Zn", 0.9849, 0.4863, 0.9508], ["Zn", 0.6105, 0.8916, 0.4616], ["Zn", 0.5456, 0.9894, 0.697], ["Zn", 0.1569, 0.2075, 0.5903], ["Zn", 0.4546, 0.0522, 0.851], ["Hf", 0.0866, 0.2133, 0.7366], ["O", 0.1338, 0.6224, 0.3981], ["Zn", 0.177, 0.4237, 0.5191], ["O", 0.2573, 0.6745, 0.8936], ["O", 0.271, 0.7841, 0.4283], ["O", 0.6216, 0.6227, 0.9893], ["O", 0.9764, 0.475, 0.4296], ["Zn", 0.0885, 0.7056, 0.9123], ["O", 0.7629, 0.3103, 0.4362], ["Zn", 0.9803, 0.173, 0.8377]]}, "structure_after_r2scan": {"lattice_angstrom": [[10.88, 0.0, 0.0], [0.0, 10.88, 0.0], [0.0, 0.0, 34.995]], "sites_fractional": [["Si", 0.0004, 0.9752, 0.3913], ["Si", 0.2669, 0.2752, 0.3842], ["Si", 0.0196, 0.5224, 0.3877], ["Si", 0.234, 0.7214, 0.3835], ["Si", 0.5072, 0.0251, 0.3933], ["Si", 0.7185, 0.2337, 0.3952], ["Si", 0.4967, 0.4711, 0.3841], ["Si", 0.7707, 0.7932, 0.3927], ["Si", 0.1181, 0.378, 0.3478], ["Si", 0.3706, 0.1208, 0.3504], ["Si", 0.1242, 0.8682, 0.3478], ["Si", 0.388, 0.6239, 0.3485], ["Si", 0.635, 0.3638, 0.3474], ["Si", 0.8786, 0.1277, 0.3576], ["Si", 0.6243, 0.8884, 0.3527], ["Si", 0.8685, 0.6332, 0.354], ["Si", 0.9949, 0.2464, 0.3122], ["Si", 0.2481, 0.998, 0.3107], ["Si", 0.9943, 0.7465, 0.3106], ["Si", 0.2529, 0.5013, 0.3105], ["Si", 0.4982, 0.246, 0.3105], ["Si", 0.7545, 0.0071, 0.3132], ["Si", 0.5066, 0.7568, 0.3116], ["Si", 0.753, 0.5031, 0.3119], ["Si", 0.125, 0.125, 0.272], ["Si", 0.375, 0.375, 0.272], ["Si", 0.125, 0.625, 0.272], ["Si", 0.375, 0.875, 0.272], ["Si", 0.625, 0.125, 0.272], ["Si", 0.875, 0.375, 0.272], ["Si", 0.625, 0.625, 0.272], ["Si", 0.875, 0.875, 0.272], ["Si", 0.0, 0.0, 0.2332], ["Si", 0.25, 0.25, 0.2332], ["Si", 0.0, 0.5, 0.2332], ["Si", 0.25, 0.75, 0.2332], ["Si", 0.5, 0.0, 0.2332], ["Si", 0.75, 0.25, 0.2332], ["Si", 0.5, 0.5, 0.2332], ["Si", 0.75, 0.75, 0.2332], ["Si", 0.125, 0.375, 0.1943], ["Si", 0.375, 0.125, 0.1943], ["Si", 0.125, 0.875, 0.1943], ["Si", 0.375, 0.625, 0.1943], ["Si", 0.625, 0.375, 0.1943], ["Si", 0.875, 0.125, 0.1943], ["Si", 0.625, 0.875, 0.1943], ["Si", 0.875, 0.625, 0.1943], ["Si", 0.0, 0.25, 0.1554], ["Si", 0.25, 0.0, 0.1554], ["Si", 0.0, 0.75, 0.1554], ["Si", 0.25, 0.5, 0.1554], ["Si", 0.5, 0.25, 0.1554], ["Si", 0.75, 0.0, 0.1554], ["Si", 0.5, 0.75, 0.1554], ["Si", 0.75, 0.5, 0.1554], ["Si", 0.125, 0.125, 0.1166], ["Si", 0.375, 0.375, 0.1166], ["Si", 0.125, 0.625, 0.1166], ["Si", 0.375, 0.875, 0.1166], ["Si", 0.625, 0.125, 0.1166], ["Si", 0.875, 0.375, 0.1166], ["Si", 0.625, 0.625, 0.1166], ["Si", 0.875, 0.875, 0.1166], ["Si", 0.9987, 0.9974, 0.0757], ["Si", 0.2491, 0.2506, 0.0782], ["Si", 0.001, 0.4993, 0.0779], ["Si", 0.2502, 0.7507, 0.0762], ["Si", 0.4995, 0.0006, 0.0776], ["Si", 0.7533, 0.2437, 0.075], ["Si", 0.5036, 0.4991, 0.0772], ["Si", 0.7518, 0.7501, 0.0784], ["Si", 0.1299, 0.3819, 0.0387], ["Si", 0.3664, 0.1157, 0.0397], ["Si", 0.1182, 0.8661, 0.036], ["Si", 0.3828, 0.6302, 0.0382], ["Si", 0.628, 0.3714, 0.0373], ["Si", 0.876, 0.1172, 0.0329], ["Si", 0.6153, 0.8637, 0.0414], ["Si", 0.8713, 0.6203, 0.0405], ["Si", 0.0286, 0.239, 0.0002], ["Si", 0.2209, 0.0147, 0.9993], ["Si", 0.9767, 0.747, 0.9983], ["Si", 0.2779, 0.4868, 0.9994], ["Si", 0.4735, 0.2617, 0.0051], ["Si", 0.8254, 0.9884, 0.9765], ["Si", 0.5275, 0.7316, 0.9962], ["Si", 0.7334, 0.5197, 0.9995], ["Zn", 0.1344, 0.4468, 0.7964], ["Zn", 0.2332, 0.6291, 0.6016], ["O", 0.7465, 0.3318, 0.5196], ["O", 0.889, 0.7753, 0.7155], ["Zn", 0.6247, 0.0719, 0.7769], ["Zn", 0.4236, 0.7624, 0.5675], ["Zn", 0.0477, 0.751, 0.6352], ["N", 0.871, 0.496, 0.6862], ["N", 0.6126, 0.295, 0.6733], ["O", 0.9818, 0.9503, 0.519], ["O", 0.1931, 0.8449, 0.8296], ["Zn", 0.2633, 0.2326, 0.6638], ["Zn", 0.3043, 0.9669, 0.525], ["Zn", 0.7563, 0.3682, 0.6981], ["Zn", 0.9148, 0.3364, 0.4512], ["O", 0.1328, 0.1334, 0.9902], ["O", 0.097, 0.0168, 0.4258], ["N", 0.6653, 0.1136, 0.586], ["Zn", 0.8244, 0.8972, 0.5149], ["O", 0.8004, 0.4813, 0.9598], ["Zn", 0.3965, 0.6388, 0.9317], ["O", 0.8739, 0.8472, 0.9827], ["N", 0.5176, 0.0655, 0.7339], ["O", 0.2213, 0.1007, 0.5016], ["Zn", 0.6069, 0.6235, 0.4501], ["N", 0.8679, 0.4727, 0.5875], ["N", 0.6009, 0.574, 0.5037], ["N", 0.0057, 0.3003, 0.9555], ["Zn", 0.1258, 0.1679, 0.4556], ["N", 0.2758, 0.437, 0.8296], ["N", 0.9822, 0.2005, 0.5706], ["Zn", 0.4149, 0.5272, 0.8123], ["Zn", 0.7894, 0.1043, 0.7242], ["Zn", 0.8746, 0.3222, 0.7816], ["O", 0.6062, 0.7832, 0.5831], ["O", 0.2448, 0.1167, 0.7187], ["Zn", 0.8324, 0.704, 0.8855], ["Zn", 0.3356, 0.2316, 0.5204], ["Zn", 0.9674, 0.9799, 0.7605], ["O", 0.7197, 0.0274, 0.6763], ["Zn", 0.3662, 0.094, 0.7612], ["O", 0.4358, 0.4848, 0.9045], ["N", 0.6074, 0.1345, 0.4098], ["Zn", 0.6997, 0.5037, 0.5984], ["Zn", 0.2041, 0.0242, 0.8402], ["O", 0.6553, 0.7085, 0.7218], ["Zn", 0.5836, 0.3403, 0.7863], ["O", 0.431, 0.5052, 0.7019], ["Zn", 0.3304, 0.7946, 0.6908], ["Zn", 0.4327, 0.5555, 0.514], ["O", 0.6146, 0.1944, 0.8197], ["Hf", 0.7793, 0.6626, 0.6811], ["Zn", 0.6362, 0.3994, 0.4777], ["O", 0.1621, 0.345, 0.6935], ["N", 0.636, 0.5931, 0.6443], ["N", 0.3382, 0.1029, 0.8168], ["Zn", 0.2653, 0.9387, 0.4452], ["Zn", 0.1231, 0.2049, 0.9218], ["O", 0.8876, 0.8822, 0.4063], ["N", 0.7743, 0.5455, 0.8723], ["Zn", 0.5059, 0.6197, 0.7416], ["Hf", 0.5182, 0.4424, 0.6542], ["Zn", 0.8607, 0.2322, 0.934], ["Zn", 0.5179, 0.7257, 0.6379], ["O", 0.7486, 0.2759, 0.7466], ["O", 0.0238, 0.6609, 0.9628], ["O", 0.7123, 0.8341, 0.8803], ["Zn", 0.9353, 0.4754, 0.8575], ["O", 0.8387, 0.7684, 0.8093], ["Zn", 0.3751, 0.405, 0.5829], ["Hf", 0.2482, 0.4693, 0.8885], ["O", 0.3394, 0.6571, 0.6486], ["Zn", 0.398, 0.9351, 0.9353], ["O", 0.1451, 0.5925, 0.7208], ["N", 0.0327, 0.3617, 0.7616], ["Zn", 0.6175, 0.8579, 0.9231], ["O", 0.0373, 0.579, 0.8206], ["O", 0.1513, 0.8364, 0.6754], ["Zn", 0.0909, 0.8244, 0.5339], ["Zn", 0.2448, 0.8167, 0.7739], ["Zn", 0.7766, 0.7856, 0.5986], ["O", 0.4525, 0.8848, 0.6549], ["O", 0.4985, 0.2084, 0.9621], ["O", 0.6915, 0.7673, 0.4329], ["Zn", 0.7437, 0.2151, 0.8569], ["Hf", 0.2492, 0.5116, 0.6812], ["O", 0.6828, 0.9832, 0.9623], ["O", 0.3697, 0.3857, 0.3863], ["Zn", 0.9503, 0.4853, 0.6357], ["O", 0.252, 0.5368, 0.9568], ["N", 0.4818, 0.7808, 0.9521], ["Zn", 0.6559, 0.1546, 0.6407], ["Zn", 0.5192, 0.2353, 0.7178], ["N", 0.285, 0.5188, 0.4867], ["O", 0.503, 0.2443, 0.5033], ["Zn", 0.9639, 0.9662, 0.8953], ["Zn", 0.1309, 0.0174, 0.6742], ["N", 0.2209, 0.0977, 0.6315], ["O", 0.0947, 0.724, 0.5783], ["O", 0.6536, 0.8972, 0.5104], ["N", 0.9845, 0.7964, 0.88], ["Zn", 0.0437, 0.1124, 0.5248], ["N", 0.9762, 0.0701, 0.7055], ["Zn", 0.9537, 0.6138, 0.5604], ["Zn", 0.6758, 0.5567, 0.8296], ["Hf", 0.7513, 0.9169, 0.83], ["Zn", 0.6669, 0.6998, 0.5329], ["Zn", 0.3487, 0.9874, 0.6169], ["Hf", 0.9112, 0.3571, 0.5416], ["N", 0.529, 0.478, 0.4316], ["O", 0.0635, 0.4987, 0.8979], ["O", 0.1145, 0.5607, 0.6392], ["O", 0.0904, 0.0926, 0.8786], ["O", 0.0039, 0.2504, 0.4883], ["N", 0.4445, 0.9843, 0.4388], ["Zn", 0.7155, 0.4323, 0.9095], ["Zn", 0.3549, 0.4262, 0.4465], ["O", 0.8933, 0.3094, 0.8362], ["O", 0.5073, 0.0122, 0.8998], ["O", 0.836, 0.7435, 0.5467], ["N", 0.7107, 0.2568, 0.9092], ["Zn", 0.0632, 0.7497, 0.718], ["O", 0.0113, 0.4951, 0.5212], ["Zn", 0.006, 0.4728, 0.7207], ["N", 0.7879, 0.9843, 0.7703], ["O", 0.2643, 0.2976, 0.908], ["Zn", 0.6172, 0.123, 0.9296], ["O", 0.0639, 0.1123, 0.7864], ["O", 0.3713, 0.5982, 0.5677], ["O", 0.2225, 0.834, 0.4964], ["O", 0.4273, 0.2965, 0.7625], ["Zn", 0.5835, 0.9683, 0.5642], ["Zn", 0.7607, 0.8148, 0.7528], ["O", 0.2506, 0.2618, 0.4309], ["Zn", 0.468, 0.8031, 0.7949], ["Hf", 0.0213, 0.7542, 0.8229], ["Zn", 0.4259, 0.3313, 0.9304], ["N", 0.2447, 0.3199, 0.5579], ["N", 0.4042, 0.9345, 0.5666], ["Zn", 0.3356, 0.7401, 0.8476], ["N", 0.3833, 0.7678, 0.7448], ["O", 0.3434, 0.3884, 0.6402], ["Zn", 0.8795, 0.9335, 0.676], ["N", 0.8729, 0.7866, 0.6419], ["O", 0.5737, 0.931, 0.8155], ["O", 0.2501, 0.9671, 0.9568], ["Zn", 0.5216, 0.1479, 0.4588], ["O", 0.9067, 0.0486, 0.9421], ["N", 0.5727, 0.5233, 0.789], ["Zn", 0.2489, 0.6783, 0.4704], ["O", 0.3775, 0.3733, 0.9923], ["O", 0.5544, 0.3918, 0.5917], ["O", 0.8479, 0.0526, 0.8534], ["Zn", 0.8345, 0.1273, 0.5821], ["O", 0.0681, 0.8308, 0.7682], ["Zn", 0.3321, 0.2764, 0.8134], ["Zn", 0.6157, 0.2599, 0.5535], ["Zn", 0.9899, 0.4801, 0.9502], ["Zn", 0.5802, 0.8929, 0.4611], ["Zn", 0.5516, 0.9635, 0.693], ["Zn", 0.1535, 0.2009, 0.5909], ["Zn", 0.4812, 0.0636, 0.8467], ["Hf", 0.0905, 0.1976, 0.7343], ["O", 0.1327, 0.6185, 0.3967], ["Zn", 0.1769, 0.4379, 0.5213], ["O", 0.2631, 0.668, 0.8923], ["O", 0.2834, 0.7722, 0.4244], ["O", 0.6274, 0.6213, 0.9882], ["O", 0.9739, 0.4745, 0.428], ["Zn", 0.0941, 0.6977, 0.9111], ["O", 0.7533, 0.3078, 0.4346], ["Zn", 0.9902, 0.1578, 0.8353]]}, "definitions": "The barrier for holes is the channel's valence edge less the insulator's, and that for electrons is the insulator's conduction edge less the channel's. By our own rule, the glass's valence edge passes over one filled level for every 20 anions, which in oxides usually puts it 0.2 to 0.7 eV under the highest, and with nitrogen can put it further. Its conduction edge passes over up to as many empty levels that are spread over fewer than ten atoms.", "notes_on_the_results": {"why_null": "Most of this design's stacks have no gap, so charge can cross their interfaces and pin the line-up. The mean barriers are left null, as are those of each stack with no gap."}, "run_times": ["r²SCAN and HSE06 on the channel's crystal in our DFT code (8 atoms): 26 s on 16 vCPUs (Intel Xeon).", "melt, quench and vibrations of the glass with PET-MAD, 6 runs (137 atoms): 4,224 to 4,928 s each on 4 vCPUs (AMD EPYC).", "r²SCAN relaxation of the glass in our DFT code, 6 runs (137 atoms): 368 to 1,154 s each on 16 vCPUs (AMD EPYC, Intel Xeon).", "levels of the glass in our DFT code, once with HSE06 and twice with dielectric-dependent PBE0, 6 runs (137 atoms): 830 to 1,463 s each on 16 vCPUs (AMD EPYC, Intel Xeon).", "melt and quench of the insulator on the channel with PET-MAD, 10 runs (260 atoms): 600 to 1,435 s each on 16 vCPUs (AMD EPYC, Intel Xeon).", "r²SCAN relaxation of the stack in our DFT code, 10 runs (260 atoms): 284 to 438 s each on 16 vCPUs (AMD EPYC, Intel Xeon)."]}